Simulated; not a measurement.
{"formula": "SrLa2O4", "space_group": "Pnma", "property": "band gap under pressure", "method": {"name": "r²SCAN, from cells of slightly less and more volume with the shape and atoms relaxed, at 0 K", "program": "dft", "known_error": "In our tests of r²SCAN on nine mostly stiff crystals without moments, the gap's dE/d ln V was on average 1.0 eV from the measured one and its dE/dP 7 meV per GPa, though a soft crystal's error per GPa can be many times that."}, "notes": ["The remaining notes are on the crystal's structure and ground state.", "The gap in r²SCAN is typically 20 to 30% too narrow, by our tests."], "caution": "Some of these results are doubtful; see the notes after them.", "values": {"gap_slope_with_pressure_meV_per_GPa": -35.6, "gap_slope_with_log_volume_eV": 2.79, "least_direct_gap_slope_with_log_volume_eV": null, "hydrostatic_bulk_modulus_GPa": 78.5}, "structure": {"cell": {"a": 10.286, "b": 3.671, "c": 12.36}, "sites": [["Sr", "4c", 0.2572, 0.25, 0.1451], ["La", "4c", 0.063, 0.25, 0.8801], ["La", "4c", 0.1008, 0.25, 0.3923], ["O", "4c", 0.0173, 0.25, 0.2111], ["O", "4c", 0.0615, 0.25, 0.5855], ["O", "4c", 0.2722, 0.25, 0.805], ["O", "4c", 0.3513, 0.25, 0.5084]], "relaxed_in": "r²SCAN", "starting_structure": "a calculated one from the Alexandria database"}, "ground_state": {"method": "r²SCAN", "program": "dft", "energy_above_hull_meV_per_atom": 43, "band_gap_eV": 3.71, "magnetic_order": "none"}, "notes_on_the_results": {"notes": ["With 2% less and more volume (steps of 0.02 in ln V), and the shape and atoms relaxed, the pressure changes by +1.78 and −1.36 GPa, which is a bulk modulus of 78.5 GPa. Each 1% of volume changes a by 0.62%, b by 0.02% and c by 0.36%.", "The r²SCAN gap changes by −54 meV when squeezed and by +58 meV when stretched, so dE/d ln V is 2.79 eV and dE/dP is −35.6 meV per GPa.", "The least direct gap changes by −43 meV when squeezed and by +60 meV when stretched. Those make no single slope. The squeezed side alone gives a dE/d ln V of 2.13 eV and the stretched side 3.02, and neither counts as a result.", "The remaining notes are on the crystal's structure and ground state.", "Learned potentials relaxed some other structures of this formula and put them higher, and DFT didn't calculate them, so one may still be lower."]}, "run_times": {"this_property": ["r²SCAN relaxation in a fixed cell, 8 runs (28 atoms, 80 k-points): from 25 s (3 steps) to 49 s (6 steps) on 16 vCPUs (AMD EPYC), summing to 4.5 min.", "r²SCAN single point with band energies, 3 runs (28 atoms, 20 k-points, bands at 30 k-points): 15 to 17 s each on 16 vCPUs (AMD EPYC), summing to 48 s.", "Together these used 84 vCPU-minutes."]}}